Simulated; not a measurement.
{"subject": "Segregation of N to the coincidence interface of Ir(111) with Si-terminated 3C-SiC(111)", "series": ["Guests at the coincidence interface of Ir(111) with Si-terminated 3C-SiC(111), in which the guest changes", "N at the interfaces of Ir (fcc), in which the other material or the faces that meet changes"], "method": "Plane-wave PAW r²SCAN, at a cutoff of 570 eV, with no spin–orbit coupling, zero-point energy or entropy. The periodic cell has 144 sites and one guest for every 0.77 nm² of the interface, 9.4 Å from its images. Its size is fixed, and its second interface, whose atoms are held, is 13.2 Å away across the Ir. The learned potential PET-MAD proposed forms at the interface from 49 starts. r²SCAN relaxed 6 of those forms, mostly the likeliest to be lowest. The perfect crystal, in a cell of 108 sites, was searched likewise. The starts had the guest both on sites and in holes, and an atom that it replaces goes to the perfect crystal. A guest beside a vacancy wasn't tried, and a large one may lie lower there. Nor was it tried on the sites of the SiC or inside that, where it may lie lower. Relaxations ran to 0.015 eV/Å, looser than the program's default, on 6 k-points with a Gaussian smearing of 0.25 eV. Each energy is a single point on 31 k-points, at a smearing of 0.15 eV, with a search for lower electronic states, extrapolated to no smearing. In those the program solves a few k-points and interpolates to the rest, which isn't its default, and the search's trials take a coarser mesh. The other cells' meshes are about as dense. The other methods are such single points on r²SCAN's lowest structures, scaled to their own volume of Ir: PBEsol (480 eV, lengths × 0.9959) and RPBE (480 eV, lengths × 1.011). Neighbours are an element's atoms up to 1.25 times as far as its nearest. A segregation energy is a form's energy less that of the guest's lowest form in the perfect crystal, so a negative one means that the interface binds it. Whether the guest would dissolve or precipitate isn't tested.", "known_errors": "In our tests on 6 cases at interfaces, twice the area moved the lowest segregation energy by 0.04 eV on average (8% of the mean size, and at most 0.11 eV), and the change in the work of separation by 0.07 eV on average (8% of the mean size, and at most 0.18 eV). Harder searches on other potentials found a form over 0.05 eV lower, in the bulk or at the interface, in none of 20 random cases, and on the faces in 4 of 20. None of those tests had a compound wire or SiO2. ", "lab_check": "Too few measurements could be compared to pass or fail our segregation energies at interfaces. Against the only one, a loosely measured enthalpy at Al's interface with Al₂O₃, r²SCAN bound the guest too weakly, by 57% of the measured size.", "clean_interface": {"method": "r²SCAN", "surface_cells_of_wire_and_partner": [4, 3], "angle_between_their_shortest_lattice_vectors_deg": 30.0, "wire_strain_percent": 0, "partner_principal_strains_percent": [1.9, 1.9], "wire_thickness_A": 13.2, "partner_thickness_A": 10.3, "wire_atoms_in_a_full_layer": 12, "wire_atoms_added_at_the_interface": 0, "wires_outer_layers": [{"atoms": 12, "spacing_from_the_partners_first_layer_A": 2.29}], "pairs_across_the_interface": {"Ir-C": {"shortest_A": 2.82}, "Ir-Si": {"shortest_A": 2.41, "within_3.02_A": {"pairs_per_nm2": 23.4, "mean_A": 2.69}}}, "work_of_separation_J_m2": 4.42, "work_of_parting_one_layer_within_the_wire_J_m2": 4.22, "found_by": "learned potentials' searches over translations and the number of the wire's atoms, with the lowest forms relaxed in r²SCAN. The orientation and termination were chosen, and the interface was kept sharp."}, "in_the_perfect_crystal": [{"form": "interstitial", "r²SCAN": {"nearest_site_of_the_clean_cell_A": 1.66, "guest_to_neighbours_A": {"Ir": [1.9, 1.9, 1.9, 1.9]}, "guest_Voronoi_volume_A3": 10.3, "largest_move_of_the_host_A": 0.24, "guest_Bader_charge_e": -0.93, "guest_Hirshfeld_moment_muB": 0.0}, "PBEsol": {"guest_Hirshfeld_moment_muB": 0.0}, "RPBE": {"guest_Hirshfeld_moment_muB": 0.0}}, {"form": "in place of Ir", "r²SCAN": {"site_without_the_guest": {"neighbours": "12 Ir at a mean 2.72 Å", "Voronoi_volume_A3": 14.2}, "guest_off_that_site_A": 1.07, "guest_to_neighbours_A": {"Ir": [1.96, 1.96, 1.96]}, "guest_Voronoi_volume_A3": 13.2, "largest_move_of_the_host_A": 0.06, "guest_Bader_charge_e": -0.76, "guest_Hirshfeld_moment_muB": 0.0, "above_the_lowest_eV": 0.93}}], "at_the_interface": [{"form": "interstitial, 0.2 Å from the plane", "such_places_per_nm2": 11.72, "r²SCAN": {"nearest_site_of_the_clean_cell_A": 1.54, "guest_to_neighbours_A": {"Si": [1.74], "Ir": [1.93, 1.96, 2.0]}, "guest_Voronoi_volume_A3": 10.0, "largest_move_of_the_host_A": 0.37, "guest_Bader_charge_e": -1.36, "guest_Hirshfeld_moment_muB": 0.0, "segregation_energy_eV": -1.79}, "PBEsol": {"guest_Hirshfeld_moment_muB": 0.0}, "RPBE": {"guest_Hirshfeld_moment_muB": 0.0}}, {"form": "interstitial, 0.2 Å from the plane", "such_places_per_nm2": 11.72, "r²SCAN": {"nearest_site_of_the_clean_cell_A": 1.54, "guest_to_neighbours_A": {"Si": [1.75], "Ir": [1.92, 1.95, 2.01]}, "guest_Voronoi_volume_A3": 10.1, "largest_move_of_the_host_A": 0.37, "guest_Bader_charge_e": -1.32, "guest_Hirshfeld_moment_muB": 0.0, "segregation_energy_eV": -1.76}}, {"form": "interstitial, 2.5 Å from the plane", "such_places_per_nm2": 3.91, "r²SCAN": {"nearest_site_of_the_clean_cell_A": 1.31, "guest_to_neighbours_A": {"Ir": [1.93, 1.94, 1.94, 1.94]}, "guest_Voronoi_volume_A3": 10.4, "largest_move_of_the_host_A": 0.62, "guest_Bader_charge_e": -0.9, "guest_Hirshfeld_moment_muB": 0.0, "segregation_energy_eV": -1.3}}, {"form": "interstitial, 0.8 Å from the plane, towards the SiC", "such_places_per_nm2": 11.72, "r²SCAN": {"nearest_site_of_the_clean_cell_A": 1.07, "guest_to_neighbours_A": {"C": [1.39], "Si": [1.7]}, "guest_Voronoi_volume_A3": 10.0, "largest_move_of_the_host_A": 0.4, "guest_Bader_charge_e": -1.46, "guest_Hirshfeld_moment_muB": 0.24, "segregation_energy_eV": -1.25}}, {"form": "interstitial, 0.9 Å from the plane, towards the SiC", "such_places_per_nm2": 11.72, "r²SCAN": {"nearest_site_of_the_clean_cell_A": 0.87, "guest_to_neighbours_A": {"C": [1.35]}, "guest_Voronoi_volume_A3": 9.4, "largest_move_of_the_host_A": 0.54, "guest_Bader_charge_e": -1.76, "guest_Hirshfeld_moment_muB": 0.03, "segregation_energy_eV": -1.11}}, {"form": "in place of Ir, 0.4 Å from the plane", "such_places_per_nm2": 11.72, "r²SCAN": {"site_without_the_guest": {"neighbours": "1 Si at a mean 2.41 Å and 9 Ir at a mean 2.72 Å", "Voronoi_volume_A3": 14.8}, "guest_off_that_site_A": 1.45, "guest_to_neighbours_A": {"Si": [1.75], "Ir": [1.9, 1.94]}, "guest_Voronoi_volume_A3": 13.9, "largest_move_of_the_host_A": 0.22, "guest_Bader_charge_e": -1.29, "guest_Hirshfeld_moment_muB": 0.0, "segregation_energy_eV": -0.88}}], "lowest_form": {"segregation_energy_eV": {"r²SCAN": -1.79, "PBEsol": -1.72, "RPBE": -1.67}, "agreement": "The methods agree on the sign. In r²SCAN, PBEsol and RPBE the interface binds the guest. They span 0.12 eV, or 7% of the largest."}, "cohesion": {"method": "The cell is parted between its two materials by 13 Å of vacuum, with a dipole correction, and relaxed. The change in the work of separation is the guest's energy on the faces less that in its lowest form at the interface (Rice and Wang's measure), so a positive one strengthens it and a negative one embrittles it. This is ideal brittle parting, with no plasticity, and it matters only as far as the guest gathers there. r²SCAN relaxed 2 of the potential's forms on the faces. The two materials stay joined at the cell's second interface.", "lab_check": "This sort missed its lab check, of the sign of a guest's effect on adhesion. With the guest in the lowest form that counted on either face, r²SCAN (in some cases r²SCAN+rVV10) had the right sign in 12 of 13 cases where it lowers a measured adhesion, and in 6 of 11 where it raises one (3 of 11 before we found values on oxides' faces unsound, and stopped counting them). With the guest kept on the wire's face those were 9 of 13 and 9 of 11. Most of the measurements are loose, and a bare face can be far more reactive than a real one.", "doubts": ["Some of these results are doubtful; see the notes after them."], "with_the_guest_on_the_face_of_the_wire": {"form": "added, 1.1 Å beyond the outermost plane of the face of Ir", "r²SCAN": {"guest_to_neighbours_A": {"Ir": [1.94, 1.94, 1.95]}, "largest_move_of_the_host_A": 0.1, "guest_Bader_charge_e": -0.79, "guest_Hirshfeld_moment_muB": 0.0, "change_in_work_function_eV": 0.04, "segregation_energy_eV": -3.15}, "PBEsol": {"guest_Hirshfeld_moment_muB": 0.0}, "RPBE": {"guest_Hirshfeld_moment_muB": 0.0}, "change_in_work_of_separation_eV_per_guest": {"r²SCAN": -1.37, "PBEsol": -1.59, "RPBE": -1.46}, "at_this_coverage": {"r²SCAN": {"J_m2": -0.29, "percent_of_the_clean_work": -6.5}}, "agreement": "The methods agree on the sign. In r²SCAN, PBEsol and RPBE it lowers the work of this parting, which isn't the easiest. They span 0.22 eV, or 14% of the largest."}, "with_the_guest_on_the_face_of_the_other_material": {"form": "added, 1.0 Å beyond the outermost plane of the face of SiC", "r²SCAN": {"guest_to_neighbours_A": {"Si": [1.86, 1.86, 1.86], "C": [2.56, 2.56, 2.56]}, "largest_move_of_the_host_A": 0.27, "guest_Bader_charge_e": -2.12, "guest_Hirshfeld_moment_muB": 0.02, "change_in_work_function_eV": -0.11, "segregation_energy_eV": -3.85}, "PBEsol": {"guest_Hirshfeld_moment_muB": 0.03}, "RPBE": {"guest_Hirshfeld_moment_muB": 0.02}, "change_in_work_of_separation_eV_per_guest": {"r²SCAN": -2.06, "PBEsol": -2.57, "RPBE": -2.29}, "at_this_coverage": {"r²SCAN": {"J_m2": -0.43, "percent_of_the_clean_work": -9.7}}, "agreement": "The methods agree on the sign. In r²SCAN, PBEsol and RPBE it lowers the work of separation of the interface. They span 0.51 eV, or 20% of the largest."}, "notes_on_the_results": {"doubts": ["In r²SCAN, PBEsol and RPBE, on the faces, the cell without the guest is magnetic, and the guest can change its moments.", "The clean Ir parts more easily within itself, so this isn't where the joint would break, and its own atoms may also gain by staying on the other face."]}}, "structure": {"about": "The lowest form at the interface, relaxed in r²SCAN, in Å, from the guest outwards. The interface is normal to z.", "cell": [[8.156, 4.709, 0.0], [-8.156, 4.709, 0.0], [0.0, 0.0, 23.485]], "atoms": "N 0.00 0.00 0.00; Si -0.56 -0.03 1.65; Ir -1.35 0.85 -1.09; Ir 0.12 -1.67 -1.02; Ir 1.58 0.86 -0.87; C 0.29 -1.66 2.07; C 0.27 1.57 2.14; Si 2.04 1.50 1.40; Si 2.14 -1.62 1.40; C -2.42 -0.03 2.04; Ir -2.65 -1.57 -0.97; Ir 0.08 3.16 -0.94; Ir 2.81 -1.58 -0.93; Si -0.59 3.11 1.37; Ir -1.23 -0.80 -3.22; Si -0.68 -3.22 1.38; Ir 0.13 1.57 -3.21; Ir 1.48 -0.79 -3.18; C 2.97 -0.03 2.08; Si -3.29 -1.60 1.34; Si -3.40 1.47 1.35; Ir -3.92 0.83 -0.94; Ir -1.20 -3.88 -0.95; Ir -2.60 3.14 -1.01; Si 0.25 1.56 3.98; Si 0.26 -1.63 3.95; C -2.47 3.11 1.89; Ir 4.24 0.74 -0.94; Ir -2.62 1.59 -3.24; C -2.47 -3.17 2.06; Ir 0.13 -3.16 -3.22; Ir 2.85 1.57 -3.16; Si -2.47 -0.03 3.93; C 1.14 -0.03 4.55; Si 2.96 -0.03 3.93; Si 4.74 0.04 1.34; C -1.58 1.55 4.53; C -1.57 -1.60 4.54; Ir -3.96 -0.78 -3.19; Ir -2.59 -3.15 -3.19; Ir -1.23 3.93 -3.18; Ir 4.20 -0.79 -3.18; Ir 0.16 0.00 -5.41; Si -2.49 3.11 3.86; Si -2.48 -3.17 3.92; Ir -5.32 -1.55 -1.00; C 1.16 3.13 4.54; C 1.15 -3.19 4.56; C -5.17 -1.58 1.90; C -5.17 1.52 2.08; Ir -2.58 0.00 -5.38; Ir -1.22 2.34 -5.41; Ir -1.22 -2.36 -5.40; Ir 1.50 2.35 -5.39; Ir 2.86 0.00 -5.36; Ir 1.50 -2.37 -5.40; C 3.85 1.55 4.52; C 3.87 -1.60 4.52; C -4.29 -0.04 4.52; Si -6.13 0.04 1.34; Ir -5.31 1.57 -3.19; Si 1.13 -0.03 6.42; Si -5.20 -1.59 3.87; Si -5.19 1.53 3.93; Ir -6.64 0.75 -0.94; Si -1.60 1.55 6.41; Si -1.59 -1.59 6.42; C -0.68 -0.02 7.02; Ir -3.93 -2.36 -5.41; Ir -3.96 2.36 -5.42; Si 1.13 3.12 6.42; Si 1.13 -3.17 6.43; Ir -6.67 -0.79 -3.18; C 2.02 1.56 7.03; C 2.02 -1.60 7.03; Ir -5.29 -0.01 -5.40; Si 3.84 1.55 6.41; Si 3.85 -1.59 6.41; C -0.70 3.11 7.02; Si -4.31 -0.03 6.41; C -0.70 -3.16 7.02; Ir 0.16 -1.58 -7.59; Ir -1.20 0.78 -7.62; Ir 5.59 0.00 -5.40; Ir 1.52 0.78 -7.62; C -3.42 1.56 7.02; C -3.42 -1.60 7.02; C 6.58 -0.03 4.52; C -7.90 -0.03 2.06; Ir -2.56 -1.58 -7.62; Ir 0.16 3.13 -7.61; Ir 2.87 -1.58 -7.63; C 4.75 -0.02 7.02; Ir -2.56 3.13 -7.59; Ir -3.92 0.77 -7.62; Ir -1.21 -3.93 -7.62; Ir 4.24 0.78 -7.62; Si -7.91 -0.03 3.93; Si -0.73 -0.02 8.91; Si 6.56 -0.03 6.40; Si 2.01 1.54 8.91; Si 2.01 -1.57 8.91; C -6.11 -0.03 7.03; Ir -5.28 -1.58 -7.59; Si -0.71 3.13 8.91; Si -0.71 -3.17 8.91; C 0.19 1.55 9.52; Ir -8.01 -0.02 -5.40; Si -3.43 1.54 8.91; C 0.19 -1.59 9.55; Si -3.43 -1.57 8.91; C -2.53 -0.02 9.43; C 2.91 -0.02 9.43; Ir -1.18 -0.80 -9.80; Ir 1.52 -0.81 -9.81; Ir 0.17 1.56 -9.87; Si 4.71 -0.02 8.91; Ir -6.64 0.78 -7.62; Ir -2.55 1.57 -9.81; Ir 0.17 -3.14 -9.81; C -2.53 -3.16 9.52; Ir 2.89 1.57 -9.81; C -2.53 3.12 9.55; Ir -3.91 -0.81 -9.81; Ir -1.19 3.90 -9.81; Ir -2.55 -3.16 -9.87; Ir 4.26 -0.80 -9.81; Si -6.17 -0.02 8.91; C -5.25 1.55 9.52; C -5.25 -1.59 9.55; Ir -5.26 1.56 -9.87; Ir 0.18 0.00 11.47; Ir -1.15 2.34 11.47; Ir -1.18 -2.39 11.47; Ir -2.53 -0.02 11.52; Ir 1.54 2.32 11.47; Ir 1.57 -2.37 11.47; Ir -6.61 -0.80 -9.81; Ir 2.91 -0.02 11.52; Ir -3.89 2.32 11.47; Ir -3.87 -2.37 11.47; C -7.97 -0.02 9.43; Ir -5.26 0.00 11.47; Ir 5.61 0.00 11.47; Ir -7.97 -0.02 11.52"}, "run_times": ["relaxations with the learned potential PET-MAD, which propose the guest's sites, 3 runs (108 to 144 atoms): 73 to 303 s each on 16 vCPUs (AMD EPYC).", "r²SCAN relaxation, 13 runs (108 to 145 atoms): 135 to 835 s each on 8 vCPUs (AMD EPYC, Intel Xeon).", "r²SCAN single point, with a search for lower electronic states, in the DFT code (108 atoms): 302 s on 16 vCPUs (AMD EPYC).", "r²SCAN single point, with a search for lower electronic states, in the DFT code, 11 runs (109 to 145 atoms): 39 to 118 s each on one H200.", "r²SCAN single point, with a search for lower electronic states, in the DFT code (108 atoms): 45 s on one H100.", "PBEsol stresses of the perfect crystal, for its lattice, in the DFT code (1 atoms): 5 s on 16 vCPUs (AMD EPYC).", "PBEsol single point, with a search for lower electronic states, in the DFT code (109 atoms): 26 s on one H100.", "PBEsol single point, with a search for lower electronic states, in the DFT code, 6 runs (108 to 145 atoms): 21 to 86 s each on one H200.", "RPBE stresses of the perfect crystal, for its lattice, in the DFT code (1 atoms): 5 s on 16 vCPUs (AMD EPYC).", "RPBE single point, with a search for lower electronic states, in the DFT code, 7 runs (108 to 145 atoms): 22 to 75 s each on one H200.", "r²SCAN relaxation (144 atoms): 884 s on 16 vCPUs (AMD EPYC).", "r²SCAN relaxation, 3 runs (144 to 145 atoms): 28 to 36 s each on one H200."]}